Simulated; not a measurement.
{"formula": "Ti2Ag3", "space_group": "P4/nmm", "property": "electric field gradients and quadrupole couplings", "method": {"name": "r²SCAN", "program": "dft", "known_error": "In our tests on 74 crystals, none a known magnet or with a U, 83 quadrupole couplings lay typically 10% from the measured ones, but small ones can be far off, and in four salts with nearly degenerate d orbitals Fe's Mössbauer splittings were mostly 1.6 to 3 times too large."}, "notes": ["The gradients are for atoms at rest. Vzz is the tensor's principal value of largest size. A coupling is the size of eQVzz/h, for the isotope's tabulated quadrupole moment Q (Stone, IAEA, INDC(NDS)-0833, 2021). A site's number counts its element's sites in the structure's order.", "The gradients are those of the magnetic state, whose order, uneven filling of the orbitals or slight distortion can give a site a gradient or an asymmetry that the structure's symmetry forbids. Where it makes a site's atoms differ, the largest is given. An NQR line leaves out the hyperfine field of that order, which would split it.", "The remaining notes are on the crystal's structure and ground state.", "r²SCAN can give a metal moments that are too large, or that the real one lacks, and can choose the wrong order."], "caution": "Some of these results are doubtful; see the notes after them.", "structure": {"origin_choice": 2, "cell": {"a": 3.337, "c": 15.177}, "sites": [["Ti", "2c", 0.25, 0.25, 0.0523], ["Ti", "2c", 0.25, 0.25, 0.6489], ["Ag", "2c", 0.25, 0.25, 0.253], ["Ag", "2c", 0.25, 0.25, 0.4503], ["Ag", "2c", 0.25, 0.25, 0.8481]], "relaxed_in": "r²SCAN", "starting_structure": "a guess, made by putting other elements into another crystal's structure, and relaxing or resizing it with learned potentials"}, "values": {"sites": {"Ti1": {"Vzz_1e21_V_per_m2": 2.24, "asymmetry": 0.0, "Vzz_axis": "along c (towards a neighbouring Ag)", "isotope": "49Ti", "quadrupole_coupling_size_MHz": 13.4, "highest_NQR_line_MHz": 2.87}, "Ti2": {"Vzz_1e21_V_per_m2": 3.47, "asymmetry": 0.0, "Vzz_axis": "along c (towards a neighbouring Ag)", "isotope": "49Ti", "quadrupole_coupling_size_MHz": 20.7, "highest_NQR_line_MHz": 4.44}, "Ag1": {"Vzz_1e21_V_per_m2": -1.15, "asymmetry": 0.0}, "Ag2": {"Vzz_1e21_V_per_m2": -2.71, "asymmetry": 0.0}, "Ag3": {"Vzz_1e21_V_per_m2": -6.83, "asymmetry": 0.0}}}, "ground_state": {"method": "r²SCAN", "program": "dft", "energy_above_hull_meV_per_atom": 64, "magnetic_order": "antiferromagnetic"}, "notes_on_the_results": {"notes": ["At Ag1, Ag2 and Ag3, a coarser mesh of k-points may change the gradient by up to a quarter, or by 0.04 × 10²¹ V/m² where it is small."]}, "run_times": {"this_property": ["r²SCAN single point with electric field gradients, 2 runs (10 atoms, spin-polarised): 57 s (1,176 k-points) and 2.7 min (2,312 k-points) on 16 vCPUs (AMD EPYC)."]}}